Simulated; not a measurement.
{"formula": "Li4Yb3Ge2N6", "space_group": "C2/m", "property": "Bader charges", "method": {"name": "r²SCAN, with Bader's analysis of the density", "program": "our DFT code", "known_error": "In our tests on over 100 crystals, our DFT code's and VASP's mean charges of an element differed by 0.01 e in the median, and by about 0.3 e at most, in perchlorates, where our DFT code's match a calculation with all the electrons."}, "notes": ["Sites are numbered by element in the order of the structure's list, and are given only where an element's atoms differ by 0.05 e or more.", "A Bader charge is not an oxidation state: in a salt it's usually smaller, and in an alloy it also counts how the atoms share the space.", "Our own script averages the atoms' charges, and gives any maximum of the density on a bond between two like atoms of a non-metal or metalloid to those atoms.", "Electrons between the atoms, as in an electride, count as an atom's unless the density has a maximum there.", "The values leave out spin–orbit coupling.", "The remaining notes are on the crystal's structure and ground state.", "r²SCAN binds trivalent Yb too weakly, by about 0.6 eV for each Yb atom beyond its usual error, and divalent YbCl₂ by 0.4, in our tests against measurement."], "caution": "The crystal's structure or ground state is in some doubt; see the notes after the results.", "values": {"mean_charges_e": {"Li": 0.86, "Yb": 1.47, "Ge": 1.79, "N": -1.9}, "charges_of_unlike_sites_e": {"N1": -1.83, "N2": -1.94}, "mean_basin_volumes_Å3": {"Li": 3.0, "Yb": 15.5, "Ge": 9.4, "N": 16.7}}, "structure": {"cell": {"a": 5.775, "b": 10.153, "c": 6.04, "beta": 91.28}, "sites": [["Li", "8j", 0.1388, 0.3201, 0.8748], ["Yb", "2a", 0, 0, 0], ["Yb", "4h", 0, 0.1737, 0.5], ["Ge", "4i", 0.3834, 0, 0.6797], ["N", "4i", 0.283, 0, 0.3556], ["N", "8j", 0.2161, 0.3451, 0.2032]], "relaxed_in": "r²SCAN", "starting_structure": "a guess, made by putting other elements into another crystal's structure, and relaxing or resizing it with learned potentials"}, "ground_state": {"method": "r²SCAN", "program": "our DFT code", "energy_above_hull_meV_per_atom": 195, "magnetic_order": "none"}, "notes_on_the_results": {"notes": ["The remaining notes are on the crystal's structure and ground state.", "r²SCAN puts ytterbium's filled 4f states too high, which often closes a gap. In that functional the crystal's electrons nearly fill whole bands, so the real one may well be a semiconductor.", "Spin–orbit coupling takes the ground state's density of states at the Fermi level from 0.10 to 2.07 per eV per atom. So large a change may come from a sharp peak, and is then unreliable."]}, "run_times": {"this_property": ["Our DFT code, r²SCAN single point with Bader charges (15 atoms, 480 k-points): 16 s on 16 vCPUs (AMD EPYC)."]}}